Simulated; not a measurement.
{"subject": "Diffusion of In along the Σ19 (331)[1-10] symmetric tilt boundary of Cu (fcc)", "series": ["Solutes and the host's own atoms diffusing along the Σ19 (331)[1-10] symmetric tilt boundary of Cu (fcc), in which the moving element changes", "Diffusion of In along grain boundaries of Cu (fcc), in which the boundary changes", "Diffusion of In along the Σ19 (331)[1-10] symmetric tilt boundary of metals, in which the host changes"], "method": "Plane-wave PAW r²SCAN, at a cutoff of 450 eV, with no spin–orbit coupling, zero-point energy, tunnelling or entropy. The periodic cell has 224 sites and one defect, 10.1 Å from its images. Its size is fixed, as are the atoms at its second boundary, 11.7 Å away. The perfect crystal's cell has 108 sites, and meshes that are about as dense. A learned potential proposed the defect's forms and the hops between them, some of several atoms at once, within about 4.5 Å of the boundary. An optimiser of ours then relaxed on r²SCAN's forces the forms that might be lowest, and the forms and saddles of the lowest routes, aiming at 0.03 eV/Å, on 4 k-points and with a Gaussian smearing of 0.25 eV. Those runs had no spin. It passed by those of the host's hops that the potential, corrected by the case's DFT results, put about 0.3 eV or more under their route's top. Hops in which atoms pass from site to site in a ring round the cell were left out. Each relaxed hop was traced from end to end, in steps that move no atom by more than about 1 Å, so a short one may have no points but its ends and its top. No frequencies were calculated. Each energy is a single point on 24 k-points, with a search for lower electronic states, extrapolated from a smearing of 0.15 eV. There the program solves a few k-points and interpolates to the rest, and the search's trials take a coarser mesh. The other methods are such single points on r²SCAN's deciding structures, on 24 k-points, scaled to their own volume of Cu: PBEsol (360 eV, lengths × 0.9964) and RPBE (360 eV, lengths × 1.0269). Lengths, charges and moments are r²SCAN's. A route is a chain of hops that carries In on without end, at least partly along the named direction, and its migration barrier is its highest point over that defect's lowest form. A guest and its vacancy or extra atom travel together, within about half the cell's width, so routes on which they part are left out. Each activation energy counts from the lowest state in its own cell, so where the boundary binds the mover it can have a higher one than the crystal and still carry more. An activation energy adds the cost of forming that defect from the lowest state of In in the same cell, with the host's atoms taken from or given to the perfect crystal.", "known_errors": "In random cases without a gap, a second search, twice as hard and on another potential, changed the easiest direction's value by 0.03 eV on average (2% of the mean value), and by over 0.1 eV in 4 of 32, and the other direction's by 0.02 eV on average (1% of the mean value), and by over 0.1 eV in 3 of 32. In tests, mostly of metals' grain boundaries, a new search in a cell of about twice the area changed the easiest direction's value by 0.15 eV on average (8% of the mean value), and by over 0.1 eV in 7 of 12, and the other direction's by 0.13 eV on average (6% of the mean value), and by over 0.1 eV in 3 of 11. One ordered boundary or interface at 0 K isn't a real one, which is more disordered and has many routes.", "lab_check": "This sort missed its lab check, of activation energies in metals. Differences between guests in one metal were off by 0.41 eV, or 148% of their measured size. Differences between metals' self-diffusion were off by 0.50 eV, or 54% of their measured size. Most guests' measurements are of the triple product, which includes segregation, and were compared with the route's top over the guest in the perfect crystal. The median of three of our higher-energy boundaries stood for a polycrystal. Each was taken in its easiest direction, though a real polycrystal needs the harder ones too.", "clean_boundary": {"method": "r²SCAN", "crystal": "fcc", "sigma": 19, "disorientation_deg": 26.53, "energy_J_m2": 0.893, "excess_volume_A": 0.22, "work_of_separation_J_m2": 2.73, "roomiest_hole_radius_A": 2.01, "roomiest_hole_radius_in_the_bulk_A": 1.79, "repeat_in_coincidence_cells": 2, "found_by": "A search of 4,883 trials on interatomic potentials, ranked by the learned PET-MAD, varied the grains' slide, the boundary's number of atoms and its repeat, at the crystal's composition. r²SCAN relaxed the lowest candidates, and this is the lowest of those that ended soundly, or the simplest that ties with it. Another form lies within 3% of its energy."}, "doubts": ["Some of these results are doubtful; see the notes after them."], "in_the_perfect_crystal": [{"defect": "In on a site", "searched": {"PET-MAD": {"starts": 5, "forms": 1}, "r²SCAN": {"forms": 1}}, "forms": [{"form": "A", "In": {"neighbours_A": {"Cu": [2.61, 2.61, 2.61, 2.61, 2.61, 2.62, 2.62, 2.62, 2.62, 2.62, 2.62, 2.62]}, "next_atom_beyond_those_A": 3.58, "Voronoi_volume_A3": 12.6, "from_the_nearest_Cu_site_A": 0.0, "Bader_charge_e": 0.42}, "over_the_lowest_form_eV": {"r²SCAN": 0.0}}], "lowest_form_over_the_lowest_state_of_In_here_eV": {"r²SCAN": 0.0, "PBEsol": 0.0, "RPBE": 0.0}}, {"defect": "In in place of Cu, with one Cu vacancy", "searched": {"PET-MAD": {"starts": 20, "forms": 5, "paths": 9}, "r²SCAN": {"forms": 2, "paths": 2, "further_tops_looked_at": 1}}, "forms": [{"form": "A", "In": {"neighbours_A": {"Cu": [2.56, 2.56, 2.56, 2.56, 2.61, 2.61, 2.69, 2.69, 2.69, 2.69, 2.76]}, "next_atom_beyond_those_A": 3.38, "Voronoi_volume_A3": 14.1, "from_the_nearest_Cu_site_A": 0.22, "Bader_charge_e": 0.43}, "emptiest_Cu_site_before_it_was_emptied": {"neighbours_A": {"Cu": [2.53, 2.53, 2.53, 2.53, 2.53, 2.53, 2.53, 2.53, 2.53, 2.53, 2.53, 2.53]}, "next_atom_beyond_those_A": 3.58, "Voronoi_volume_A3": 11.4}, "nearest_atom_to_that_site_now_A": 2.31, "In_to_that_A": 2.31, "over_the_lowest_form_eV": {"r²SCAN": 0.0}}, {"form": "B", "In": {"neighbours_A": {"Cu": [2.61, 2.61, 2.61, 2.61, 2.61, 2.62, 2.62, 2.62, 2.62, 2.62, 2.62, 2.62]}, "next_atom_beyond_those_A": 3.56, "Voronoi_volume_A3": 12.7, "from_the_nearest_Cu_site_A": 0.02, "Bader_charge_e": 0.42}, "emptiest_Cu_site_before_it_was_emptied": {"neighbours_A": {"Cu": [2.53, 2.53, 2.53, 2.53, 2.53, 2.53, 2.53, 2.53, 2.53, 2.53, 2.53, 2.53]}, "next_atom_beyond_those_A": 3.58, "Voronoi_volume_A3": 11.4}, "nearest_atom_to_that_site_now_A": 2.43, "In_to_that_A": 4.36, "over_the_lowest_form_eV": {"r²SCAN": 0.29}}], "lowest_form_over_the_lowest_state_of_In_here_eV": {"r²SCAN": 0.86, "PBEsol": 0.96, "RPBE": 0.75}, "main_hops": [{"hop": 1, "between_forms": ["A", "A"], "atoms_that_move_A": [["In", 2.09]], "In_at_the_top": {"neighbours_A": {"Cu": [2.46, 2.46, 2.46, 2.46, 2.78, 2.79, 2.79, 2.79]}, "next_atom_beyond_those_A": 3.32, "Voronoi_volume_A3": 15.6, "Bader_charge_e": 0.5}, "top_over_its_two_ends_eV": {"r²SCAN": [0.43, 0.43]}, "top_over_the_lowest_form_eV": {"r²SCAN": 0.43}}, {"hop": 2, "between_forms": ["A", "B"], "atoms_that_move_A": [["Cu", 2.42]], "Cu_at_the_top": {"neighbours_A": {"Cu": [2.34, 2.34, 2.34, 2.35]}, "next_atom_beyond_those_A": 2.74, "Voronoi_volume_A3": 14.5, "Bader_charge_e": 0.07}, "top_over_its_two_ends_eV": {"r²SCAN": [0.83, 0.54]}, "top_over_the_lowest_form_eV": {"r²SCAN": 0.83}}], "lowest_route_in_any_direction": {"hops_in_a_repeat": 7, "repeat_A": 2.53, "highest_hop": 2, "migration_barrier_eV": {"r²SCAN": 0.83, "PBEsol": 0.84, "RPBE": 0.71}}}, {"defect": "In as an interstitial, or on a site beside an interstitial Cu atom", "not_calculated": "The learned potential put this defect's forms, and any routes that it found, over 1 eV above another's."}], "at_the_boundary": [{"defect": "In on a site", "searched": {"PET-MAD": {"starts": 27, "forms": 11}, "r²SCAN": {"forms": 3}}, "forms": [{"form": "A", "In": {"height_A": 2.25, "neighbours_A": {"Cu": [2.61, 2.61, 2.67, 2.68, 2.7, 2.7, 2.7, 2.7, 2.72, 2.72, 2.74, 2.74, 2.78]}, "next_atom_beyond_those_A": 3.61, "Voronoi_volume_A3": 13.5, "from_the_nearest_Cu_site_A": 0.09, "Bader_charge_e": 0.42}, "over_the_lowest_form_eV": {"r²SCAN": 0.0}}, {"form": "B", "In": {"height_A": 1.48, "neighbours_A": {"Cu": [2.47, 2.59, 2.59, 2.63, 2.63, 2.7, 2.7, 2.74, 2.74, 2.76, 2.95]}, "next_atom_beyond_those_A": 3.35, "Voronoi_volume_A3": 14.3, "from_the_nearest_Cu_site_A": 0.25, "Bader_charge_e": 0.45}, "over_the_lowest_form_eV": {"r²SCAN": 0.04}}]}, {"defect": "In in place of Cu, with one Cu vacancy", "searched": {"PET-MAD": {"starts": 263, "forms": 219, "paths": 288}, "r²SCAN": {"forms": 20, "paths": 19, "further_tops_looked_at": 10}}, "forms": [{"form": "A", "In": {"height_A": 0.69, "neighbours_A": {"Cu": [2.71, 2.71, 2.79, 2.8, 2.81, 2.81, 2.81, 2.81, 2.82, 2.85, 2.85]}, "next_atom_beyond_those_A": 3.21, "Voronoi_volume_A3": 16.7, "from_the_nearest_Cu_site_A": 1.2, "Bader_charge_e": 0.51}, "emptiest_Cu_site_before_it_was_emptied": {"height_A": 0.04, "neighbours_A": {"Cu": [2.39, 2.48, 2.51, 2.51, 2.51, 2.51, 2.53, 2.53, 2.73, 2.73, 2.73]}, "next_atom_beyond_those_A": 3.34, "Voronoi_volume_A3": 12.4}, "nearest_atom_to_that_site_now_A": 1.25, "In_to_that_A": 1.25, "over_the_lowest_form_eV": {"r²SCAN": 0.0}}, {"form": "B", "In": {"height_A": 1.51, "neighbours_A": {"Cu": [2.47, 2.53, 2.61, 2.63, 2.69, 2.74, 2.82, 2.85, 2.88, 2.99, 2.99]}, "next_atom_beyond_those_A": 3.37, "Voronoi_volume_A3": 15.8, "from_the_nearest_Cu_site_A": 0.41, "Bader_charge_e": 0.46}, "emptiest_Cu_site_before_it_was_emptied": {"height_A": 1.73, "neighbours_A": {"Cu": [2.39, 2.47, 2.47, 2.5, 2.53, 2.53, 2.53, 2.53, 2.56, 2.56]}, "next_atom_beyond_those_A": 3.12, "Voronoi_volume_A3": 12.4}, "nearest_atom_to_that_site_now_A": 2.2, "In_to_that_A": 2.2, "over_the_lowest_form_eV": {"r²SCAN": 0.75}}, {"form": "C", "In": {"height_A": 1.47, "neighbours_A": {"Cu": [2.45, 2.56, 2.57, 2.62, 2.62, 2.7, 2.7, 2.74, 2.74, 2.76]}, "next_atom_beyond_those_A": 3.32, "Voronoi_volume_A3": 14.6, "from_the_nearest_Cu_site_A": 0.27, "Bader_charge_e": 0.42}, "emptiest_Cu_site_before_it_was_emptied": {"height_A": 0.92, "neighbours_A": {"Cu": [2.42, 2.42, 2.44, 2.44, 2.44, 2.48, 2.53, 2.53, 2.56, 2.56]}, "next_atom_beyond_those_A": 3.12, "Voronoi_volume_A3": 11.9}, "nearest_atom_to_that_site_now_A": 2.34, "In_to_that_A": 2.92, "over_the_lowest_form_eV": {"r²SCAN": 0.97}}, {"form": "D", "In": {"height_A": 0.86, "neighbours_A": {"Cu": [2.51, 2.51, 2.53, 2.53, 2.58, 2.6, 2.6, 2.64, 2.72, 2.72]}, "next_atom_beyond_those_A": 3.11, "Voronoi_volume_A3": 13.6, "from_the_nearest_Cu_site_A": 0.13, "Bader_charge_e": 0.38}, "emptiest_Cu_site_before_it_was_emptied": {"height_A": 1.73, "neighbours_A": {"Cu": [2.39, 2.47, 2.47, 2.5, 2.53, 2.53, 2.53, 2.53, 2.56, 2.56]}, "next_atom_beyond_those_A": 3.12, "Voronoi_volume_A3": 12.4}, "nearest_atom_to_that_site_now_A": 2.14, "In_to_that_A": 3.0, "over_the_lowest_form_eV": {"r²SCAN": 1.28}}], "lowest_form_over_the_lowest_state_of_In_here_eV": {"r²SCAN": 0.0, "PBEsol": 0.0, "RPBE": 0.0}, "main_hops": [{"hop": 1, "between_forms": ["A", "B"], "atoms_that_move_A": [["Cu", 2.58], ["Cu", 2.25], ["In", 1.06]], "In_at_the_top": {"height_A": 1.35, "neighbours_A": {"Cu": [2.51, 2.59, 2.6, 2.63, 2.66, 2.68, 2.85, 2.86, 2.86, 2.86, 2.93, 3.13]}, "next_atom_beyond_those_A": 3.26, "Voronoi_volume_A3": 14.9, "Bader_charge_e": 0.45}, "top_over_its_two_ends_eV": {"r²SCAN": [0.97, 0.23]}, "top_over_the_lowest_form_eV": {"r²SCAN": 0.97}}, {"hop": 2, "between_forms": ["one that isn't listed", "D"], "atoms_that_move_A": [["Cu", 2.02]], "Cu_at_the_top": {"height_A": 0.8, "neighbours_A": {"Cu": [2.58, 2.58, 2.73, 2.74, 2.79, 2.79, 2.86, 2.86, 2.87, 2.87], "In": [2.8]}, "next_atom_beyond_those_A": 3.16, "Voronoi_volume_A3": 16.1, "Bader_charge_e": 0.12}, "top_over_the_lowest_form_eV": {"r²SCAN": 1.44}}, {"hop": 3, "between_forms": ["D", "C"], "atoms_that_move_A": [["In", 2.8]], "In_at_the_top": {"height_A": 0.16, "neighbours_A": {"Cu": [2.44, 2.44, 2.49, 2.49, 2.55, 2.71, 2.72]}, "next_atom_beyond_those_A": 3.03, "Voronoi_volume_A3": 15.5, "Bader_charge_e": 0.46}, "top_over_its_two_ends_eV": {"r²SCAN": [0.23, 0.55]}, "top_over_the_lowest_form_eV": {"r²SCAN": 1.51}}, {"hop": 4, "between_forms": ["one that isn't listed", "one that isn't listed"], "atoms_that_move_A": [["Cu", 2.49]], "Cu_at_the_top": {"height_A": 0.13, "neighbours_A": {"Cu": [2.4, 2.41, 2.47, 2.47, 2.52, 2.57, 2.6]}, "next_atom_beyond_those_A": 3.23, "Voronoi_volume_A3": 15.2, "Bader_charge_e": 0.06}, "top_over_the_lowest_form_eV": {"r²SCAN": 1.52}}], "lowest_route_along_[1-10]": {"hops_in_a_repeat": 3, "repeat_A": {"[1-10]": 2.53, "[11-6]": 0.0}, "highest_hop": 1, "migration_barrier_eV": {"r²SCAN": 0.97, "PBEsol": 1.01, "RPBE": 0.84}}, "lowest_route_along_[11-6]": {"hops_in_a_repeat": 34, "repeat_A": {"[1-10]": 0.0, "[11-6]": 11.02}, "highest_hop": 4, "migration_barrier_eV": {"r²SCAN": 1.52, "PBEsol": 1.6, "RPBE": 1.3}}}, {"defect": "In as an interstitial, or on a site beside an interstitial Cu atom", "searched": {"PET-MAD": {"starts": 178, "forms": 55, "paths": 666}, "r²SCAN": {"forms": 18, "paths": 13, "further_tops_looked_at": 16}}, "forms": [{"form": "A", "In": {"height_A": 2.26, "neighbours_A": {"Cu": [2.62, 2.63, 2.65, 2.68, 2.68, 2.68, 2.72, 2.73, 2.76, 2.76, 2.77, 2.78, 2.8]}, "next_atom_beyond_those_A": 3.23, "Voronoi_volume_A3": 13.7, "from_the_nearest_Cu_site_A": 0.12, "Bader_charge_e": 0.47}, "Cu_atom_farthest_off_a_site": {"height_A": 0.11, "neighbours_A": {"Cu": [2.24, 2.28, 2.31, 2.32, 2.33, 2.36, 2.38, 2.42]}, "next_atom_beyond_those_A": 2.98, "Voronoi_volume_A3": 10.8, "from_the_nearest_Cu_site_A": 1.93}, "In_to_that_A": 3.23, "host_atoms_well_off_their_sites": 1, "over_the_lowest_form_eV": {"r²SCAN": 0.0}}, {"form": "B", "In": {"height_A": 2.23, "neighbours_A": {"Cu": [2.6, 2.61, 2.66, 2.69, 2.69, 2.7, 2.71, 2.73, 2.74, 2.74, 2.75, 2.76, 2.79]}, "next_atom_beyond_those_A": 3.58, "Voronoi_volume_A3": 13.6, "from_the_nearest_Cu_site_A": 0.13, "Bader_charge_e": 0.42}, "Cu_atom_farthest_off_a_site": {"height_A": 0.07, "neighbours_A": {"Cu": [2.24, 2.25, 2.29, 2.3, 2.32, 2.36, 2.42, 2.47, 2.74, 2.9]}, "next_atom_beyond_those_A": 3.36, "Voronoi_volume_A3": 10.6, "from_the_nearest_Cu_site_A": 1.9}, "In_to_that_A": 4.36, "host_atoms_well_off_their_sites": 1, "over_the_lowest_form_eV": {"r²SCAN": 0.02}}, {"form": "C", "In": {"height_A": 0.04, "neighbours_A": {"Cu": [2.46, 2.59, 2.62, 2.63, 2.64, 2.67, 2.67, 2.74, 2.84, 2.92, 2.98, 3.09]}, "next_atom_beyond_those_A": 3.27, "Voronoi_volume_A3": 14.5, "from_the_nearest_Cu_site_A": 0.25, "Bader_charge_e": 0.48}, "Cu_atom_farthest_off_a_site": {"height_A": 0.07, "neighbours_A": {"Cu": [2.23, 2.26, 2.29, 2.29, 2.34, 2.36, 2.38, 2.44]}, "next_atom_beyond_those_A": 2.82, "Voronoi_volume_A3": 10.6, "from_the_nearest_Cu_site_A": 1.9}, "In_to_that_A": 4.3, "host_atoms_well_off_their_sites": 1, "over_the_lowest_form_eV": {"r²SCAN": 0.03}}, {"form": "D", "In": {"height_A": 1.57, "neighbours_A": {"Cu": [2.54, 2.59, 2.6, 2.6, 2.65, 2.66, 2.71, 2.74, 2.77, 2.78, 2.78, 3.04, 3.2]}, "next_atom_beyond_those_A": 3.48, "Voronoi_volume_A3": 14.1, "from_the_nearest_Cu_site_A": 0.27, "Bader_charge_e": 0.45}, "Cu_atom_farthest_off_a_site": {"height_A": 0.02, "neighbours_A": {"Cu": [2.24, 2.25, 2.28, 2.32, 2.38, 2.52, 2.53, 2.63, 2.64], "In": [2.6]}, "next_atom_beyond_those_A": 3.51, "Voronoi_volume_A3": 10.9, "from_the_nearest_Cu_site_A": 1.78}, "In_to_that_A": 2.6, "host_atoms_well_off_their_sites": 1, "over_the_lowest_form_eV": {"r²SCAN": 0.24}}, {"form": "E", "In": {"height_A": 1.72, "neighbours_A": {"Cu": [2.5, 2.5, 2.54, 2.58, 2.59, 2.66, 2.71, 2.75, 2.81]}, "next_atom_beyond_those_A": 3.13, "Voronoi_volume_A3": 14.6, "from_the_nearest_Cu_site_A": 1.13, "Bader_charge_e": 0.46}, "Cu_atom_farthest_off_a_site": {"height_A": 0.31, "neighbours_A": {"Cu": [2.28, 2.3, 2.31, 2.33, 2.37, 2.47, 2.52], "In": [2.54]}, "next_atom_beyond_those_A": 2.94, "Voronoi_volume_A3": 11.6, "from_the_nearest_Cu_site_A": 1.73}, "In_to_that_A": 2.54, "host_atoms_well_off_their_sites": 2, "over_the_lowest_form_eV": {"r²SCAN": 0.62}}, {"form": "F", "In": {"height_A": 1.01, "neighbours_A": {"Cu": [2.52, 2.52, 2.55, 2.56, 2.58, 2.6, 2.62, 2.62, 2.63, 2.64, 2.68]}, "next_atom_beyond_those_A": 3.48, "Voronoi_volume_A3": 13.1, "from_the_nearest_Cu_site_A": 0.21, "Bader_charge_e": 0.4}, "Cu_atom_farthest_off_a_site": {"height_A": 0.09, "neighbours_A": {"Cu": [2.24, 2.25, 2.29, 2.29, 2.31, 2.38, 2.38, 2.43]}, "next_atom_beyond_those_A": 2.8, "Voronoi_volume_A3": 10.5, "from_the_nearest_Cu_site_A": 1.91}, "In_to_that_A": 4.94, "host_atoms_well_off_their_sites": 1, "over_the_lowest_form_eV": {"r²SCAN": 0.64}}, {"form": "G", "In": {"height_A": 0.31, "neighbours_A": {"Cu": [2.42, 2.43, 2.44, 2.45, 2.53, 2.54, 2.54, 2.55]}, "next_atom_beyond_those_A": 3.0, "Voronoi_volume_A3": 12.9, "from_the_nearest_Cu_site_A": 1.84, "Bader_charge_e": 0.39}, "over_the_lowest_form_eV": {"r²SCAN": 1.13}}], "main_hops": [{"hop": 1, "between_forms": ["one that isn't listed", "one that isn't listed"], "atoms_that_move_A": [["Cu", 2.24], ["Cu", 2.21], ["Cu", 1.92]], "Cu_at_the_top": {"height_A": 0.79, "neighbours_A": {"Cu": [2.33, 2.34, 2.36, 2.36, 2.45, 2.47, 2.55, 2.56, 2.78, 2.9, 2.93]}, "next_atom_beyond_those_A": 3.24, "Voronoi_volume_A3": 11.8, "Bader_charge_e": -0.02}, "top_over_the_lowest_form_eV": {"r²SCAN": 0.6}}, {"hop": 2, "between_forms": ["D", "E"], "atoms_that_move_A": [["Cu", 1.56], ["In", 1.24], ["Cu", 1.16]], "In_at_the_top": {"height_A": 1.72, "neighbours_A": {"Cu": [2.49, 2.5, 2.54, 2.57, 2.58, 2.68, 2.72, 2.74, 2.79]}, "next_atom_beyond_those_A": 3.16, "Voronoi_volume_A3": 14.5, "Bader_charge_e": 0.46}, "top_over_its_two_ends_eV": {"r²SCAN": [0.38, 0.0]}, "top_over_the_lowest_form_eV": {"r²SCAN": 0.62}}, {"hop": 3, "between_forms": ["G", "F"], "atoms_that_move_A": [["Cu", 2.02], ["Cu", 2.01], ["In", 1.63]], "In_at_the_top": {"height_A": 0.48, "neighbours_A": {"Cu": [2.41, 2.42, 2.48, 2.53, 2.54, 2.55, 2.72, 2.73, 2.76, 2.83, 3.0]}, "next_atom_beyond_those_A": 3.4, "Voronoi_volume_A3": 13.4, "Bader_charge_e": 0.42}, "top_over_its_two_ends_eV": {"r²SCAN": [0.2, 0.68]}, "top_over_the_lowest_form_eV": {"r²SCAN": 1.33}}], "lowest_route_along_[1-10]": {"hops_in_a_repeat": 9, "repeat_A": {"[1-10]": 2.53, "[11-6]": 0.0}, "highest_hop": 2, "migration_barrier_eV": {"r²SCAN": 0.62, "PBEsol": 0.61, "RPBE": 0.5}}, "lowest_route_along_[11-6]": {"hops_in_a_repeat": 14, "repeat_A": {"[1-10]": 0.0, "[11-6]": 11.02}, "highest_hop": 3, "migration_barrier_eV": {"r²SCAN": 1.33, "PBEsol": 1.36, "RPBE": 1.12}}}], "result": {"in the perfect crystal": {"carried_in_r²SCAN_by": "In in place of Cu, with one Cu vacancy", "activation_energy_eV": {"r²SCAN": 1.69, "PBEsol": 1.79, "RPBE": 1.46}}, "along [1-10]": {"carried_in_r²SCAN_by": "In in place of Cu, with one Cu vacancy", "activation_energy_eV": {"r²SCAN": 0.97, "PBEsol": 1.01, "RPBE": 0.84}}, "along [11-6]": {"carried_in_r²SCAN_by": "In in place of Cu, with one Cu vacancy", "activation_energy_eV": {"r²SCAN": 1.52, "PBEsol": 1.6, "RPBE": 1.3}}, "segregation_energy_eV_negative_if_bound": {"r²SCAN": -0.52, "PBEsol": -0.51, "RPBE": -0.46}, "easiest_top_over_the_lowest_state_in_the_perfect_crystal_eV": {"r²SCAN": 0.45, "PBEsol": 0.5, "RPBE": 0.37}, "easiest_direction_less_the_perfect_crystal_eV": {"r²SCAN": -0.72, "PBEsol": -0.78, "RPBE": -0.63}, "agreement": "The methods agree on the sign. In r²SCAN, PBEsol and RPBE the activation energy is lower along the boundary. They span 0.15 eV, or 19% of the largest.", "with_the_segregation_energy_counted": {"about": "That difference plus the segregation energy is the change in the activation energy of the flux of In, while it's dilute and in equilibrium with the perfect crystal. A strongly bound one soon fills its sites, and then gains less.", "easiest_direction_less_the_perfect_crystal_eV": {"r²SCAN": -1.24, "PBEsol": -1.3, "RPBE": -1.09}, "agreement": "The methods agree on the sign. In r²SCAN, PBEsol and RPBE that flux has a lower activation energy along the boundary. They span 0.21 eV, or 16% of the largest."}, "log10_rates": {"about": "The common logarithm of (kT/h) exp(−E/kT), per second, with that activation energy as E. The prefactor is assumed, and entropies and correlation are left out, so it may be off by a few powers of ten.", "at_100_C": {"easiest direction": {"r²SCAN": -0.2, "PBEsol": -0.8, "RPBE": 1.5, "spread": 2.3}, "perfect crystal": {"r²SCAN": -9.9, "PBEsol": -11.3, "RPBE": -6.8, "spread": 4.5}}, "at_400_C": {"easiest direction": {"r²SCAN": 5.9, "PBEsol": 5.6, "RPBE": 6.9, "spread": 1.3}, "perfect crystal": {"r²SCAN": 0.5, "PBEsol": -0.3, "RPBE": 2.2, "spread": 2.5}}}}, "structures": {"of": "In in place of Cu, with one Cu vacancy, at the boundary, relaxed in r²SCAN", "cell_A": [[10.1135, 0.0, 0.0], [5.0567, 11.0209, 0.0], [0.0, 0.0, 23.4153]], "boundary_at_z_A": 11.71, "symbols": "Cu Cu Cu Cu Cu Cu Cu Cu Cu Cu Cu Cu Cu Cu Cu Cu Cu Cu Cu Cu Cu Cu Cu Cu Cu Cu Cu Cu Cu Cu Cu Cu Cu Cu Cu Cu Cu Cu Cu Cu Cu Cu Cu Cu Cu Cu Cu Cu Cu Cu Cu Cu Cu Cu Cu Cu Cu Cu Cu Cu Cu Cu Cu Cu Cu Cu Cu Cu Cu Cu Cu Cu Cu Cu Cu Cu Cu Cu Cu Cu Cu Cu Cu Cu Cu Cu Cu Cu Cu Cu Cu Cu Cu Cu Cu Cu Cu Cu Cu Cu Cu Cu Cu Cu Cu Cu Cu Cu Cu Cu Cu Cu Cu Cu Cu Cu Cu Cu Cu Cu Cu Cu Cu Cu Cu Cu Cu Cu Cu Cu Cu Cu Cu Cu Cu Cu Cu Cu Cu Cu Cu Cu Cu Cu Cu Cu Cu Cu Cu Cu Cu Cu Cu Cu Cu Cu Cu Cu Cu Cu Cu Cu Cu Cu Cu Cu Cu Cu Cu Cu Cu Cu Cu Cu Cu Cu Cu Cu Cu Cu Cu Cu Cu Cu Cu Cu Cu Cu Cu Cu Cu Cu Cu Cu Cu Cu Cu Cu Cu Cu Cu Cu Cu Cu Cu Cu Cu Cu Cu Cu Cu Cu Cu Cu Cu Cu Cu Cu Cu Cu Cu Cu In", "lowest_form_A": [[1.26, 10.59, 0.04], [1.26, 7.37, 0.92], [0.0, 1.46, 1.1], [1.26, 3.48, 1.74], [0.0, 9.27, 1.76], [0.0, 3.76, 21.65], [1.26, 8.99, 21.68], [0.0, 6.97, 22.31], [1.26, 1.86, 22.49], [1.26, 5.08, 23.37], [3.79, 10.59, 0.04], [3.79, 7.37, 0.92], [2.53, 1.46, 1.1], [3.79, 3.48, 1.74], [2.53, 9.27, 1.76], [2.53, 3.76, 21.65], [3.79, 8.99, 21.68], [2.53, 6.97, 22.31], [3.79, 1.86, 22.49], [3.79, 5.08, 23.37], [6.32, 10.59, 0.04], [6.32, 7.37, 0.92], [5.06, 1.46, 1.1], [6.32, 3.48, 1.74], [5.06, 9.27, 1.76], [5.06, 3.76, 21.65], [6.32, 8.99, 21.68], [5.06, 6.97, 22.31], [6.32, 1.86, 22.49], [6.32, 5.08, 23.37], [8.85, 10.59, 0.04], [8.85, 7.37, 0.92], [7.58, 1.46, 1.1], [8.85, 3.48, 1.74], [7.58, 9.27, 1.76], [7.58, 3.76, 21.65], [8.85, 8.99, 21.68], [7.58, 6.97, 22.31], [8.85, 1.86, 22.49], [8.85, 5.08, 23.37], [-0.0, 5.63, 2.31], [1.26, 0.13, 2.72], [1.26, 7.69, 3.34], [0.0, 2.16, 3.48], [1.26, 4.24, 4.12], [-0.0, 9.68, 4.28], [0.0, 6.25, 4.93], [1.26, 0.69, 5.14], [0.0, 2.75, 5.86], [1.26, 8.25, 5.86], [1.26, 4.8, 6.58], [-0.0, 10.26, 6.78], [0.0, 6.82, 7.44], [1.26, 1.27, 7.61], [0.01, 3.34, 8.23], [1.26, 8.81, 8.37], [1.26, 5.36, 9.02], [0.01, 10.88, 9.37], [-0.0, 7.26, 9.95], [0.01, 3.98, 10.61], [1.26, 9.17, 10.79], [1.26, 5.92, 11.65], [0.02, -1.4, 12.8], [1.27, 3.71, 12.7], [-0.01, 9.58, 12.81], [1.26, 7.55, 13.42], [0.01, 1.74, 13.49], [-0.01, 5.41, 14.03], [1.26, 10.88, 14.43], [1.26, 3.32, 15.08], [0.0, 8.86, 15.18], [1.26, 6.78, 15.82], [-0.0, 1.32, 16.0], [-0.0, 4.77, 16.64], [1.26, 10.32, 16.85], [0.0, 8.26, 17.56], [1.26, 2.76, 17.57], [1.26, 6.21, 18.27], [-0.0, 0.75, 18.5], [-0.0, 4.19, 19.14], [1.26, 9.76, 19.3], [-0.0, 7.67, 19.93], [1.26, 2.19, 20.08], [1.26, 5.64, 20.7], [-0.0, 0.12, 21.1], [2.53, 5.63, 2.31], [3.79, 0.13, 2.71], [3.79, 7.69, 3.34], [2.53, 2.16, 3.48], [3.79, 4.24, 4.12], [2.53, 9.68, 4.28], [2.53, 6.25, 4.93], [3.79, 0.69, 5.13], [2.52, 2.75, 5.86], [3.79, 8.25, 5.86], [3.79, 4.81, 6.57], [2.53, 10.26, 6.78], [2.52, 6.82, 7.43], [3.79, 1.27, 7.55], [2.52, 3.34, 8.23], [3.78, 8.8, 8.36], [3.79, 5.37, 9.02], [2.51, 10.88, 9.37], [2.53, 7.26, 9.95], [3.79, 1.99, 9.92], [2.51, 3.98, 10.61], [3.79, 9.18, 10.78], [3.78, 5.91, 11.66], [3.79, 0.44, 11.74], [3.79, 3.66, 12.66], [2.53, 9.58, 12.81], [3.8, 7.55, 13.4], [2.52, 1.74, 13.5], [2.54, 5.41, 14.03], [3.8, 10.89, 14.43], [3.79, 3.33, 15.06], [2.53, 8.86, 15.18], [3.8, 6.78, 15.81], [2.53, 1.33, 16.01], [2.53, 4.77, 16.64], [3.79, 10.32, 16.86], [2.53, 8.26, 17.56], [3.79, 2.76, 17.57], [3.79, 6.21, 18.27], [2.53, 0.75, 18.5], [2.53, 4.19, 19.14], [3.79, 9.76, 19.3], [2.53, 7.67, 19.93], [3.79, 2.19, 20.08], [3.79, 5.64, 20.7], [2.53, 0.12, 21.1], [5.06, 5.63, 2.31], [6.32, 0.13, 2.72], [6.32, 7.69, 3.34], [5.06, 2.15, 3.48], [6.32, 4.25, 4.11], [5.06, 9.68, 4.28], [5.06, 6.25, 4.92], [6.32, 0.69, 5.14], [5.06, 2.76, 5.84], [6.32, 8.24, 5.86], [6.32, 4.81, 6.57], [5.05, 10.26, 6.77], [5.05, 6.82, 7.44], [6.32, 1.26, 7.57], [5.05, 3.35, 8.22], [6.32, 8.81, 8.36], [6.32, 5.38, 9.02], [5.02, 10.85, 9.28], [5.06, 7.28, 9.98], [6.32, 2.0, 9.95], [5.05, 4.0, 10.61], [6.32, 9.27, 10.76], [6.32, 5.9, 11.66], [6.32, 0.44, 11.75], [6.32, 3.64, 12.64], [6.32, 7.56, 13.4], [5.06, 1.74, 13.49], [5.06, 5.4, 14.01], [6.32, 10.88, 14.47], [6.32, 3.32, 15.05], [5.06, 8.86, 15.18], [6.32, 6.78, 15.8], [5.06, 1.33, 16.0], [5.06, 4.77, 16.63], [6.32, 10.32, 16.87], [5.06, 8.26, 17.55], [6.32, 2.76, 17.56], [6.32, 6.21, 18.26], [5.06, 0.75, 18.5], [5.06, 4.19, 19.13], [6.32, 9.76, 19.3], [5.06, 7.67, 19.93], [6.32, 2.19, 20.08], [6.32, 5.64, 20.7], [5.06, 0.12, 21.1], [7.59, 5.63, 2.31], [8.85, 0.13, 2.71], [8.85, 7.69, 3.34], [7.58, 2.15, 3.48], [8.85, 4.24, 4.12], [7.58, 9.68, 4.28], [7.58, 6.25, 4.92], [8.85, 0.69, 5.13], [7.58, 2.76, 5.84], [8.85, 8.25, 5.86], [8.85, 4.81, 6.57], [7.58, 10.26, 6.77], [7.59, 6.82, 7.44], [8.84, 1.27, 7.55], [7.58, 3.35, 8.22], [8.85, 8.8, 8.36], [8.85, 5.37, 9.03], [7.62, 10.85, 9.28], [7.57, 7.28, 9.97], [8.84, 1.99, 9.92], [7.59, 4.0, 10.61], [8.84, 9.18, 10.78], [8.85, 5.91, 11.66], [8.85, 0.44, 11.74], [8.85, 3.66, 12.65], [7.56, 9.62, 12.8], [8.84, 7.56, 13.4], [7.59, 1.74, 13.49], [7.58, 5.4, 14.0], [8.85, 10.89, 14.43], [8.85, 3.33, 15.06], [7.59, 8.86, 15.18], [8.85, 6.78, 15.81], [7.58, 1.33, 16.0], [7.58, 4.77, 16.63], [8.85, 10.32, 16.86], [7.58, 8.26, 17.55], [8.85, 2.76, 17.57], [8.85, 6.21, 18.27], [7.58, 0.75, 18.5], [7.58, 4.19, 19.13], [8.85, 9.76, 19.3], [7.58, 7.67, 19.93], [8.85, 2.19, 20.08], [8.85, 5.64, 20.7], [7.58, 0.12, 21.1], [1.26, 1.45, 11.02]], "top_of_the_easiest_route_A": [[1.26, 10.59, 0.04], [1.26, 7.37, 0.92], [0.0, 1.46, 1.1], [1.26, 3.48, 1.74], [0.0, 9.27, 1.76], [0.0, 3.76, 21.65], [1.26, 8.99, 21.68], [0.0, 6.97, 22.31], [1.26, 1.86, 22.49], [1.26, 5.08, 23.37], [3.79, 10.59, 0.04], [3.79, 7.37, 0.92], [2.53, 1.46, 1.1], [3.79, 3.48, 1.74], [2.53, 9.27, 1.76], [2.53, 3.76, 21.65], [3.79, 8.99, 21.68], [2.53, 6.97, 22.31], [3.79, 1.86, 22.49], [3.79, 5.08, 23.37], [6.32, 10.59, 0.04], [6.32, 7.37, 0.92], [5.06, 1.46, 1.1], [6.32, 3.48, 1.74], [5.06, 9.27, 1.76], [5.06, 3.76, 21.65], [6.32, 8.99, 21.68], [5.06, 6.97, 22.31], [6.32, 1.86, 22.49], [6.32, 5.08, 23.37], [8.85, 10.59, 0.04], [8.85, 7.37, 0.92], [7.58, 1.46, 1.1], [8.85, 3.48, 1.74], [7.58, 9.27, 1.76], [7.58, 3.76, 21.65], [8.85, 8.99, 21.68], [7.58, 6.97, 22.31], [8.85, 1.86, 22.49], [8.85, 5.08, 23.37], [-0.0, 5.63, 2.31], [1.26, 0.13, 2.71], [1.25, 7.7, 3.34], [-0.01, 2.16, 3.48], [1.25, 4.25, 4.12], [-0.01, 9.7, 4.28], [-0.01, 6.26, 4.92], [1.25, 0.71, 5.13], [-0.02, 2.77, 5.86], [1.25, 8.27, 5.85], [1.24, 4.82, 6.57], [-0.02, 10.29, 6.78], [-0.02, 6.84, 7.43], [1.24, 1.29, 7.57], [-0.03, 3.38, 8.24], [1.24, 8.83, 8.36], [1.24, 5.41, 9.0], [0.0, 10.94, 9.32], [-0.05, 7.31, 9.99], [-0.05, 4.14, 10.62], [1.25, 9.19, 10.76], [1.22, 5.99, 11.69], [0.07, -1.48, 12.78], [1.28, 3.71, 12.65], [-0.0, 9.5, 12.79], [1.33, 7.54, 13.48], [0.08, 1.71, 13.4], [0.03, 5.33, 14.08], [1.26, 10.87, 14.39], [1.28, 3.31, 15.07], [0.02, 8.86, 15.2], [1.28, 6.77, 15.84], [0.04, 1.29, 15.95], [0.01, 4.73, 16.64], [1.28, 10.32, 16.85], [0.01, 8.26, 17.58], [1.28, 2.73, 17.56], [1.27, 6.19, 18.28], [0.01, 0.74, 18.49], [0.01, 4.16, 19.13], [1.27, 9.75, 19.3], [0.0, 7.66, 19.94], [1.27, 2.18, 20.08], [1.27, 5.64, 20.7], [0.0, 0.12, 21.1], [2.52, 5.63, 2.31], [3.79, 0.14, 2.72], [3.78, 7.7, 3.34], [2.52, 2.16, 3.49], [3.78, 4.25, 4.12], [2.52, 9.7, 4.28], [2.51, 6.26, 4.92], [3.78, 0.71, 5.14], [2.51, 2.76, 5.87], [3.77, 8.27, 5.84], [3.77, 4.82, 6.57], [2.51, 10.28, 6.78], [2.51, 6.84, 7.42], [3.78, 1.3, 7.6], [2.51, 3.36, 8.26], [3.76, 8.81, 8.35], [3.78, 5.41, 8.99], [2.49, 10.9, 9.37], [2.5, 7.27, 9.94], [4.0, 1.71, 10.98], [2.55, 4.11, 10.62], [3.78, 9.17, 10.77], [3.77, 5.99, 11.67], [2.25, 0.18, 11.87], [3.82, 3.72, 12.67], [2.54, 9.59, 12.78], [3.82, 7.55, 13.46], [2.58, 1.83, 13.53], [2.55, 5.4, 14.06], [3.84, 10.87, 14.39], [3.82, 3.32, 15.08], [2.56, 8.88, 15.2], [3.82, 6.78, 15.84], [2.55, 1.3, 15.98], [2.54, 4.76, 16.64], [3.82, 10.32, 16.85], [2.54, 8.26, 17.57], [3.81, 2.73, 17.56], [3.81, 6.2, 18.27], [2.54, 0.74, 18.49], [2.54, 4.17, 19.13], [3.8, 9.75, 19.3], [2.53, 7.66, 19.93], [3.8, 2.18, 20.08], [3.8, 5.64, 20.7], [2.53, 0.12, 21.1], [5.05, 5.63, 2.31], [6.32, 0.13, 2.71], [6.31, 7.7, 3.34], [5.05, 2.16, 3.48], [6.31, 4.25, 4.12], [5.04, 9.7, 4.27], [5.04, 6.26, 4.92], [6.31, 0.7, 5.14], [5.04, 2.77, 5.86], [6.31, 8.27, 5.84], [6.3, 4.83, 6.57], [5.03, 10.28, 6.76], [5.04, 6.84, 7.41], [6.3, 1.3, 7.57], [5.01, 3.37, 8.24], [6.3, 8.82, 8.33], [6.3, 5.42, 9.01], [4.97, 10.85, 9.26], [5.05, 7.3, 9.95], [6.26, 2.04, 9.94], [5.02, 4.03, 10.6], [6.3, 9.28, 10.72], [6.27, 5.93, 11.66], [6.25, 0.42, 11.71], [6.32, 3.63, 12.63], [6.29, 7.4, 13.54], [5.04, 1.72, 13.42], [5.07, 5.35, 14.08], [6.4, 10.84, 14.36], [6.34, 3.27, 15.04], [5.09, 8.86, 15.19], [6.34, 6.75, 15.89], [5.06, 1.29, 15.95], [5.08, 4.74, 16.65], [6.34, 10.31, 16.84], [5.07, 8.26, 17.57], [6.33, 2.72, 17.55], [6.34, 6.19, 18.29], [5.07, 0.74, 18.49], [5.07, 4.17, 19.13], [6.33, 9.75, 19.3], [5.06, 7.66, 19.94], [6.33, 2.18, 20.08], [6.32, 5.63, 20.7], [5.06, 0.12, 21.1], [7.58, 5.63, 2.31], [8.84, 0.13, 2.71], [8.84, 7.7, 3.34], [7.58, 2.16, 3.48], [8.84, 4.26, 4.11], [7.58, 9.7, 4.28], [7.57, 6.26, 4.92], [8.83, 0.71, 5.13], [7.57, 2.78, 5.84], [8.83, 8.27, 5.85], [8.83, 4.83, 6.57], [7.57, 10.29, 6.76], [7.56, 6.85, 7.43], [8.82, 1.29, 7.56], [7.55, 3.39, 8.22], [8.84, 8.84, 8.36], [8.81, 5.43, 9.01], [7.59, 10.89, 9.25], [7.57, 7.34, 9.99], [8.73, 2.04, 9.95], [7.55, 4.07, 10.61], [8.84, 9.38, 10.75], [8.77, 5.95, 11.7], [8.92, 0.41, 11.7], [8.86, 3.63, 12.63], [7.64, 9.17, 12.84], [8.97, 7.4, 13.56], [7.61, 1.7, 13.42], [7.6, 5.32, 14.06], [8.83, 10.84, 14.35], [8.88, 3.26, 15.04], [7.61, 8.81, 15.23], [8.87, 6.74, 15.9], [7.6, 1.28, 15.97], [7.6, 4.72, 16.64], [8.86, 10.32, 16.84], [7.6, 8.26, 17.59], [8.87, 2.72, 17.55], [8.86, 6.18, 18.3], [7.6, 0.74, 18.5], [7.6, 4.16, 19.13], [8.86, 9.76, 19.3], [7.59, 7.66, 19.95], [8.86, 2.18, 20.08], [8.85, 5.63, 20.7], [7.59, 0.12, 21.1], [1.21, 1.9, 10.35]]}, "notes_on_the_results": {"doubts": ["For In in place of Cu, with one Cu vacancy, at the boundary: in this narrow cell it can travel through its periodic image, by a closed row of displaced atoms or by leaving a part of itself behind, which is no lone defect's route. Such forms, and the hops whose proposed paths do so, were set aside. ", "For In as an interstitial, or on a site beside an interstitial Cu atom, at the boundary: in this narrow cell it can travel through its periodic image, by a closed row of displaced atoms or by leaving a part of itself behind, which is no lone defect's route. Such forms, and the hops whose proposed paths do so, were set aside. "]}, "run_times": ["search for forms and paths on the learned potential PET-MAD, 31 runs (107 to 225 atoms): 2 to 5,518 s each on 8 vCPUs (AMD EPYC, AMD EPYC 9755, AMD EPYC 9845).", "search for forms and paths on the learned potential PET-MAD, 5 runs (223 to 225 atoms): 64 to 12,663 s each on 16 vCPUs (AMD EPYC 9755).", "force constants on the learned potential PET-MAD, from which DFT's optimiser starts, 35 runs (223 to 225 atoms): 78 to 659 s each on 8 vCPUs (AMD EPYC 9755).", "r²SCAN relaxations of forms, paths and saddles in the DFT code, 45 runs (223 to 225 atoms): 11 to 178 s each on one H100.", "r²SCAN single point, with a search for lower electronic states, in the DFT code, 21 runs (107 to 225 atoms): 34 to 94 s each on one H100.", "PBEsol stresses of the perfect crystal, for its lattice, in the DFT code (1 atoms): 4 s on 16 vCPUs (AMD EPYC).", "PBEsol single point, with a search for lower electronic states, in the DFT code, 11 runs (223 to 225 atoms): 35 to 47 s each on one H100.", "RPBE stresses of the perfect crystal, for its lattice, in the DFT code (1 atoms): 5 s on 16 vCPUs (AMD EPYC).", "RPBE single point, with a search for lower electronic states, in the DFT code, 11 runs (223 to 225 atoms): 34 to 37 s each on one H100.", "r²SCAN single point, with a search for lower electronic states, in the DFT code, 5 runs (107 to 224 atoms): 30 to 56 s each on one H200.", "PBEsol single point, with a search for lower electronic states, in the DFT code (224 atoms): 35 s on one H200.", "RPBE single point, with a search for lower electronic states, in the DFT code (224 atoms): 37 s on one H200.", "r²SCAN relaxations of forms, paths and saddles in the DFT code, 5 runs (107 to 108 atoms): 109 to 259 s each on 8 vCPUs (AMD EPYC).", "PBEsol single point, with a search for lower electronic states, in the DFT code, 4 runs (107 to 108 atoms): 311 to 441 s each on 8 vCPUs (AMD EPYC).", "RPBE single point, with a search for lower electronic states, in the DFT code, 4 runs (107 to 108 atoms): 323 to 346 s each on 8 vCPUs (AMD EPYC).", "r²SCAN single point, with a search for lower electronic states, in the DFT code (108 atoms): 371 s on 16 vCPUs (AMD EPYC)."]}